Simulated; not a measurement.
{"formula": "Hf4PtAl", "space_group": "I422", "property": "electric field gradients and quadrupole couplings", "method": {"name": "r²SCAN", "program": "dft", "known_error": "In our tests on 74 crystals, 83 quadrupole couplings of various elements lay typically 10% from the measured ones, and within 25% four times in five, though small ones can be far off."}, "notes": ["Spin–orbit coupling is left out, which can move the gradients at and beside Hf and Pt. In our tests it moved some heavy elements' by next to nothing, and Bi's in Bi₂Se₃ by over half."], "caution": "Some of these results are doubtful; see the notes after them.", "structure": {"cell": {"a": 6.716, "c": 5.266}, "sites": [["Hf", "8j", 0.3444, 0.8444, 0.25], ["Pt", "2a", 0, 0, 0], ["Al", "2b", 0, 0, 0.5]], "relaxed_in": "r²SCAN", "starting_structure": "a calculated one from the Alexandria database"}, "values": {"sites": null}, "ground_state": {"method": "r²SCAN", "program": "dft", "energy_above_hull_meV_per_atom": 56, "magnetic_order": "none"}, "notes_on_the_results": {"notes": ["The gradients are for atoms at rest. Vzz is the tensor's principal value of largest size, in 10²¹ V/m², and η its asymmetry. None is given as a value, since a gradient at Pt didn't settle.", "The gradient at Pt didn't settle, since its Vzz of about −0.94 changes by 0.51 on a coarser mesh of k-points.", "Vzz at other sites: Hf +13.0, Al +1.96.", "At another element's site that isn't called unsure, a coarser mesh of k-points may change the gradient by up to a quarter, or by 0.04 × 10²¹ V/m² where it is small."]}, "run_times": {"this_property": ["r²SCAN single point with electric field gradients (6 atoms, 16×16×16 k-mesh, 800 eV cutoff): 49 s on 16 vCPUs (AMD EPYC).", "r²SCAN single point with electric field gradients (6 atoms, 1,536 k-points, 800 eV cutoff): 82 s on 4 vCPUs (AMD EPYC).", "Together these used 19 vCPU-minutes."]}}